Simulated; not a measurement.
{"formula": "Sr2Co(CO3)F5", "space_group": "P2_1/c", "property": "orbital make-up of the electronic states", "method": {"name": "r²SCAN+U (U = 2.3 eV on Co), with Löwdin's projections of the states", "program": "our DFT code", "known_error": "In our tests on eleven compounds of Cr to Ni, VASP's U, which acts on other orbitals than our DFT code's, gave the d states 1 to 9 points more of the valence edge, in one made the lowest empty state another band's, and moved the d states' centre up by up to 0.4 eV and the anion's p down by up to 0.6 in the five where those were compared, while another choice of orbitals often changes a share by 10 to 60% of itself."}, "notes": ["Our DFT code projects the states on free atoms' orbitals, made orthogonal by Löwdin's method, and our own script averages over energy, so counts and shares are approximate.", "A shell's centre is the mean energy of the middle 80% of its filled states, over all its element's atoms, and its marks are the means around their 10% and 90% points. Its count includes its share of the bonds, so a formally empty shell has one too.", "What a shell has below the lowest energy that is counted, as in the 2s bands of N, O and F, is left out, so its count can be short.", "Energies are from the valence-band top, and states are counted down to −12 eV. A shell may have gaps between its marks, so its centre is a mean and needn't be a level. Weight in a distant band can pull a mark far out, and the centre too.", "The U lowers the filled states of the shell that it acts on and raises the empty ones, so these figures depend on its size.", "The shares of the highest filled and the lowest empty state are means over any states that are degenerate with them. Those within 0.3 eV can differ, since a flatter band nearby can outweigh that state.", "The rest of the states lies in shells that aren't named, such as most elements' outer s, or in no orbital, as between the atoms. Most metals' empty p shells aren't projected on, so their neighbours' counts and shares take in part of that weight.", "The empty d shell of Sr is projected on for the shares, and not for the counts.", "The d shell of Sr is wide enough to take in part of the neighbours' states, so its weight in the filled states can be too high.", "The remaining notes are on the crystal's structure and ground state.", "In a compound of low-spin Fe, Co or Ni without moments, the gap in r²SCAN+U can be too wide as well as too narrow."], "structure": {"cell": {"a": 5.471, "b": 8.708, "c": 13.425, "beta": 105.57}, "sites": [["Sr", "4e", 0.1917, 0.1089, 0.4028], ["Sr", "4e", 0.1916, 0.6387, 0.4118], ["Co", "4e", 0.2983, 0.6308, 0.6667], ["C", "4e", 0.3312, 0.126, 0.6426], ["O", "4e", 0.0957, 0.1211, 0.5908], ["O", "4e", 0.3788, 0.1319, 0.7422], ["O", "4e", 0.5037, 0.1251, 0.5945], ["F", "4e", 0.0197, 0.1298, 0.9332], ["F", "4e", 0.1773, 0.0294, 0.228], ["F", "4e", 0.1676, 0.7208, 0.2349], ["F", "4e", 0.3868, 0.7158, 0.0873], ["F", "4e", 0.4094, 0.009, 0.0853]], "relaxed_in": "r²SCAN+U (U = 2.3 eV on Co)", "starting_structure": "a calculated one from the Alexandria database"}, "values": {"filled_shells": {"Co 3d": {"electrons_per_atom": 7.0, "centre_eV": -2.27, "lower_mark_eV": -4.9, "upper_mark_eV": -0.6}, "C 2p": {"electrons_per_atom": 1.4, "centre_eV": -5.62, "lower_mark_eV": -6.3, "upper_mark_eV": -4.4}, "O 2p": {"electrons_per_atom": 4.8, "centre_eV": -2.8, "lower_mark_eV": -6.8, "upper_mark_eV": -0.3}, "F 2p": {"electrons_per_atom": 5.7, "centre_eV": -3.46, "lower_mark_eV": -4.9, "upper_mark_eV": -1.9}}, "shares_within_0.3_eV_of_the_valence_band_top_percent": {"O 2p": 88, "Co 3d": 5, "F 2p": 3, "Sr 4d": 2, "the rest": 2}, "shares_within_0.3_eV_of_the_conduction_band_bottom_percent": {"Co 3d": 71, "F 2p": 18, "O 2p": 6, "Sr 4d": 1, "the rest": 3}, "shares_of_the_highest_filled_state_percent": {"O 2p": 92, "Co 3d": 3, "F 2p": 2, "Sr 4d": 1, "the rest": 1}, "shares_of_the_lowest_empty_state_percent": {"Co 3d": 73, "F 2p": 18, "O 2p": 3, "Sr 4d": 2, "the rest": 4}}, "ground_state": {"method": "r²SCAN+U", "program": "our DFT code", "energy_above_hull_meV_per_atom": 37, "magnetic_order": "none"}, "run_times": {"this_property": ["Our DFT code, r²SCAN+U single point with density of states, 2 runs (48 atoms, 45 k-points, 350-point k-mesh for the density of states): 3.1 to 3.8 min each on 16 vCPUs.", "Of these, the runs added for the analysis of the shells (methods run: r²SCAN+U) used 50 vCPU-minutes.", "Of these, the runs added for the analysis of the band edges (methods run: r²SCAN+U) used 61 vCPU-minutes.", "A calculation may also rest on runs that weren't added for it."]}}